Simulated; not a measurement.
{"title": "Diffusion of Ir through WC, by C vacancies", "series": ["Guests in WC, on the C site", "Ir in conducting carbides, on a non-metal's site"], "method": "Plane-wave PAW DFT in our DFT code, in a neutral periodic cell of the ideal crystal, of fixed size, at 0 K, with no zero-point energy or spin–orbit coupling. The learned potential PET-OMat-S 1.0 proposed starting structures, and gives none of the values. r²SCAN relaxed them with quicker settings: a 2×2×2 k-mesh, a smearing of 0.2 eV, coarser grids, larger cores for a host's late metals, and plane waves that fade out around 390 eV. r²SCAN's energies are single points at those structures, on a 6×6×6 mesh (interpolated from a coarser one) with that cutoff at 570 eV and a search for lower electronic and magnetic states, and are extrapolated from a smearing of 0.1 eV to none. PBEsol, RPBE and optB86b-vdW gave single points on the coarse mesh, with spin only where r²SCAN has moments and with those structures stretched to each one's own lattice, and take r²SCAN's correction for the mesh.", "search": "The potential found 9 forms and tried 89 paths between them. r²SCAN then made 19 relaxations, screened the saddles that could matter by single points, and made 22 climbing-image elastic bands, from bent starts. No saddle's vibrations were calculated. The search allows one vacancy, within 5.2 Å of the guest, and at most one host atom on a wrong site, so it leaves out clusters of vacancies. This is diffusion through the perfect lattice, while in a real film grain boundaries are often much faster.", "definitions": "The migration barrier is the highest saddle of the lowest path found on which the guest can travel without end, over the defect's lowest form. The pair has to travel as a whole, so the vacancy must also get round the guest, or leave it and come back. A binding energy is positive where the two attract. The activation energies are the highest saddle over the lone guest on its site, with and without the cost of making the vacancy, and hold at low temperature while few guests are paired. But where a vacancy costs less than the binding energy, most guests on these sites are paired in equilibrium, so the one with equilibrium vacancies counts from the pair, and equals the migration barrier. Clusters aren't allowed for. A guest that prefers another sort of site has to pay that difference too. A removed host atom goes to a reservoir at either of two limits. Each is where the host meets that pure element (body-centred cubic W; diamond) or, if that comes first, where the other element's vacancies cost nothing. Each method has its own limits, which are named as in r²SCAN. These are outer bounds, which ignore antisites, the host's other compounds and any that the guest would form. A relaxation volume is by how much the defect would swell the crystal at a fixed shape (which the bulk modulus also assumes), and directions are on the conventional cell's three axes.", "known_errors": "Against measurements, the main method's activation energies with equilibrium vacancies, taken at a pure element's chemical potential or midway between the two and not at these records' narrower limits, were 51% off on average (2.25 eV, and at worst 101% too high, for Mo in MoSi₂) for 10 cases in TiC, ZrC, NbC, NiAl, MoSi₂, TiSi₂, CoSi₂ and TiN, and 9 were too high. That misses our mark for the values. The other functionals erred alike. The cell's size and the search's limits explain a part. The rest, which wasn't tested, is probably that real samples are off stoichiometry, and diffuse by clusters of defects or along boundaries. So diffusion in a real film may be many decades faster. The barrier wasn't checked apart from the other terms. In tests, a final mesh 1.6 times as dense moved 9 barriers by 0.01 eV on average (0.4% of their size, and 0.03 eV at most), and 21 vacancies' formation energies by 0.03 eV on average (1.4% of their size, and 0.13 eV at most). Cells of twice the size moved 14 barriers by 0.09 eV on average (3.0% of their size, and 0.39 eV at most), and 12 vacancies' formation energies by 0.07 eV on average (2.3% of their size, and 0.29 eV at most). VASP in our DFT code's place moved 7 barriers by 0.01 eV on average (0.3% of their size, and 0.02 eV at most), and 4 vacancies' formation energies by 0.01 eV on average (0.3% of their size, and 0.02 eV at most). The search can miss a lower path or form. Of 53 routes that a test searched again, twice as hard and with other potentials, 4 ended with a saddle or a resting form over 0.1 eV lower, and 2 with one that much higher, by up to 23% of the barrier. Binding energies are less sure in proportion. The denser mesh moved 7 of them by 0.03 eV on average (9% of their size, and 0.06 eV at most), and the larger cells moved 10 by 0.04 eV (10%, and 0.14 eV at most).", "doubts": ["Some of these results are doubtful; see the notes after them."], "host": {"name": "WC", "structure": "WC type", "space_group": "P-6m2 (187)", "r²SCAN lattice constants, Å": [2.913, 2.913, 2.836], "r²SCAN bulk modulus, GPa": 404, "supercell": "128 sites, at least 11.34 Å from their images", "formation energy, eV per atom": {"r²SCAN": -0.23, "PBEsol": -0.25, "RPBE": -0.2, "optB86b-vdW": -0.25}, "r²SCAN mean Bader charges, e": {"W": 1.49, "C": -1.49}, "r²SCAN chemical potentials, in eV from the pure elements'": {"W-rich": {"W": 0.0, "C": -0.46}, "C-rich": {"W": -0.46, "C": 0.0}}}, "values": {"migration barrier, eV": {"r²SCAN": 4.23, "PBEsol": 3.91, "RPBE": 3.82, "optB86b-vdW": 3.95}, "vacancy's formation energy, eV": {"against pure C": {"r²SCAN": 2.63, "PBEsol": 2.66, "RPBE": 2.4, "optB86b-vdW": 2.65}, "W-rich": {"r²SCAN": 2.17, "PBEsol": 2.16, "RPBE": 2.0, "optB86b-vdW": 2.16}, "C-rich": {"r²SCAN": 2.63, "PBEsol": 2.66, "RPBE": 2.4, "optB86b-vdW": 2.65}}, "activation energy with equilibrium vacancies, eV": {"W-rich": {"r²SCAN": 4.96, "PBEsol": 4.65, "RPBE": 4.48, "optB86b-vdW": 4.68}, "C-rich": {"r²SCAN": 5.42, "PBEsol": 5.14, "RPBE": 4.89, "optB86b-vdW": 5.17}}, "binding energy of the lowest pair, eV": {"r²SCAN": 1.44, "PBEsol": 1.43, "RPBE": 1.34, "optB86b-vdW": 1.42}, "activation energy at a fixed concentration of vacancies, eV": {"r²SCAN": 2.79, "PBEsol": 2.48, "RPBE": 2.48, "optB86b-vdW": 2.53}, "r²SCAN binding energy of a pair 5.05 Å apart, partly with the quicker settings, eV": 0.06, "the path's highest hop that moves the guest": {"in which": "an atom of C moves 2.86 Å and the guest moves 1.14 Å", "its top over the lowest pair, eV": {"r²SCAN": 4.23, "PBEsol": 3.91, "RPBE": 3.82, "optB86b-vdW": 3.95}}, "directions": "That barrier is for travel within the (0 0 1) plane or any equivalent. A vacancy that goes further than 5.2 Å from the guest wasn't tried, and might open more directions at that barrier.", "migration barrier in all three dimensions (an upper bound), eV": {"r²SCAN": 5.1, "PBEsol": 5.1, "RPBE": 4.73, "optB86b-vdW": 4.98}, "agreement": "r²SCAN, PBEsol, RPBE and optB86b-vdW put the migration barrier from 3.82 to 4.23 eV, a spread of 10% of r²SCAN's value."}, "rates": {"about": "Each is log₁₀ of a rate in s⁻¹, as ν exp(−E/kT) with that functional's energy. ν is 6.9 THz, the frequency in a sine-shaped well of the limiting hop's r²SCAN height, length and mass. That leaves out the entropy and the number of equivalent hops, which can add two or more decades, and an error of 0.1 eV is 0.75 decades at 400 °C.", "one pair's passages over the highest saddle": {"100 °C": {"r²SCAN": -44.3, "PBEsol": -40.0, "RPBE": -38.7, "optB86b-vdW": -40.5}, "400 °C": {"r²SCAN": -18.8, "PBEsol": -16.5, "RPBE": -15.8, "optB86b-vdW": -16.7}, "800 °C": {"r²SCAN": -7.0, "PBEsol": -5.5, "RPBE": -5.1, "optB86b-vdW": -5.7}}}, "the lowest form, in r²SCAN": {"form": "The guest lies off the sites, 0.8 Å from the nearest. Empty or shared sites: C (0.8 Å from the guest), W (1.4 Å from the guest), C (3.3 Å from the guest). An atom of W (2.4 Å from the guest) lies off the sites, 2.08 Å from an atom of C.", "guest's nearest atoms' distances, Å": {"W": [2.39, 2.4, 2.4, 2.42, 2.81, 2.82], "C": [2.41, 2.48, 2.53, 3.04, 3.07]}, "guest's Bader charge, e": -0.83, "guest's Bader volume, Å³": 16.2, "guest's moment, μB": 0.0, "relaxation volume, Å³": 12.6, "atoms around the guest (x y z from it, Å)": "W 1.03 0.57 -2.08; W 1.72 0.56 1.57; W -2.13 0.56 0.97; C -0.53 -0.32 2.33; W -0.58 -2.14 0.97; C 0.95 2.23 -0.53; C 2.45 -0.33 -0.50; W -1.97 0.55 -1.93; W -0.50 -1.99 -1.92; C -2.01 2.22 -0.52; C 0.93 -2.88 -0.52; W -0.51 3.03 0.89; W 2.39 -2.04 0.85; C -0.51 -0.30 -3.34; C 0.90 2.29 2.40; C -3.43 -0.30 -0.52; C -1.97 -2.85 -0.51"}, "the highest saddle, in r²SCAN": {"on a hop in which": "an atom of C moves 2.86 Å and the guest moves 1.14 Å", "guest's nearest atoms' distances, Å": {"C": [2.19], "W": [2.29, 2.29, 2.36, 2.36, 2.8, 2.8]}, "guest's Bader charge, e": -1.27, "guest's Bader volume, Å³": 17.3, "guest's moment, μB": 0.0, "relaxation volume, Å³": 16.8, "atoms around the guest (x y z from it, Å)": "C -0.61 -2.10 0.00; W -0.62 1.52 -1.60; W -0.62 1.52 1.60; W 1.02 -1.42 -1.58; W 1.02 -1.42 1.58; W -2.03 -1.26 1.45; W -2.03 -1.26 -1.45; W 2.32 1.28 1.44; W 2.32 1.28 -1.44; C 0.91 0.47 2.87; C 0.91 0.47 -2.87; C -0.57 3.04 0.00; C 2.39 -2.12 0.00; C -3.35 -0.65 0.00"}, "path": {"about": "Energies here are r²SCAN's with the quicker settings, over form A, which is the lowest with the final ones. These hops can be repeated without end, and each round advances the guest by 2.91 Å along [0 1 0] on average.", "forms": {"A": {"energy, eV": 0.0, "form": "The guest lies off the sites, 0.8 Å from the nearest. Empty or shared sites: C (0.8 Å from the guest), W (1.4 Å from the guest), C (3.3 Å from the guest). An atom of W (2.4 Å from the guest) lies off the sites, 2.08 Å from an atom of C."}, "B": {"energy, eV": 0.81, "form": "The guest lies off the sites, 1.01 Å from the nearest. Empty sites: C (1.0 Å from the guest), C (2.0 Å from the guest)."}, "C": {"energy, eV": 3.57, "form": "The guest is on a site of C, 0.44 Å from its centre. Empty or shared sites: C (2.7 Å from the guest), C (2.7 Å from the guest). An atom of C (3.2 Å from the guest) lies off the sites, 1.54 Å from an atom of C."}, "D": {"energy, eV": 2.23, "form": "The guest lies off the sites, 0.99 Å from the nearest. Empty sites: C (1.0 Å from the guest), C (4.1 Å from the guest)."}}, "hops": [{"from": "B", "to": "C", "in which": "an atom of C moves 1.75 Å", "top, eV": 3.93}, {"from": "C", "to": "B", "in which": "an atom of C moves 1.75 Å", "top, eV": 3.93}, {"from": "B", "to": "D", "in which": "an atom of C moves 2.86 Å and the guest moves 1.14 Å", "top, eV": 4.19}, {"from": "D", "to": "B", "in which": "an atom of C moves 2.86 Å and the guest moves 1.14 Å", "top, eV": 4.19}]}, "notes_on_the_results": {"doubts": ["The host's atoms are arranged otherwise in the lowest pair than round the lone vacancy. The other methods take r²SCAN's choice for each, which may itself make their binding energies differ."]}, "run_times": ["r²SCAN relaxation of the perfect supercell, in our DFT code (128 atoms): 47 s on 16 vCPUs (AMD EPYC).", "r²SCAN single points at the full cutoff, on the fine mesh with a search for lower electronic states, and on the coarse mesh, in our DFT code, 2 runs (127 to 128 atoms): 753 to 2,887 s each on 16 vCPUs (AMD EPYC, Intel Xeon).", "single points in PBEsol, RPBE, optB86b-vdW, in our DFT code, 2 runs (127 to 128 atoms): 173 to 176 s each on 8 vCPUs (AMD EPYC).", "relaxations of a reference crystal or molecule in each functional, in our DFT code, 8 runs (1 to 8 atoms): 8 to 70 s each on 8 vCPUs (AMD EPYC, Intel Xeon).", "a search for forms and paths with the learned potential PET-OMat-S 1.0, which only proposes structures (127 atoms): 1,222 s on 8 vCPUs (AMD EPYC).", "a stretch of the search for the lowest path, which is many r²SCAN relaxations and elastic bands, in our DFT code (127 atoms): 463 s on one H100.", "r²SCAN single points at the full cutoff, on the fine mesh with a search for lower electronic states, and on the coarse mesh, in our DFT code, 7 runs (127 to 128 atoms): 36 to 50 s each on one H100.", "single points in PBEsol, RPBE, optB86b-vdW, in our DFT code, 2 runs (127 to 128 atoms): 11 to 34 s each on one H100.", "a search for single sites' forms with the learned potential PET-OMat-S 1.0, which only proposes structures, 2 runs (127 to 128 atoms): 53 to 397 s each on 4 vCPUs (AMD EPYC, Intel Xeon).", "r²SCAN relaxations of one site, in our DFT code, 2 runs (127 to 128 atoms): 54 to 201 s each on 8 vCPUs (AMD EPYC, AMD EPYC 9755)."]}